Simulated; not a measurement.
{"formula": "Nb6FeSn", "space_group": "Pm-3", "property": "magnetocrystalline anisotropy and orbital moments", "method": {"name": "r²SCAN with spin–orbit coupling, in the projected form, by second variation, summed by tetrahedra", "program": "dft", "known_error": "On 20 ferromagnetic metals in our tests, given their measured structures and orders, it had the measured easy direction for 16 and the anisotropy constant within a factor of two for 10, but another order can reverse its sign. r²SCAN has no unique form for spins that can tilt. On 60 random magnets with small cells, in the DFT code but with smearing, older PAW data and coarser k-meshes, the spin–orbit part in its multicollinear form, which we trust less, differed from the projected form's by a median of 21%, and had the other sign for 6. In the projected form, second variation came within 10% of self-consistent runs for 56 of the 58 of those that had both."}, "notes": ["The anisotropy is for 0 K, and includes the dipolar energy. We haven't tested the orbital moments against measurements.", "The remaining notes are on the crystal's structure and ground state.", "r²SCAN puts the magnetic metals Cr, Fe and Co too low in energy beside many of their compounds, so one that has been made can seem unstable, most of all where that element is among its competing phases.", "r²SCAN can give a metal moments that are too large, or that the real one lacks, and can choose the wrong order."], "values": {"anisotropy_constant_MJ_per_m3": 0.11, "anisotropy_energy_meV_per_magnetic_atom": 0.1, "easy_axis": "b", "hard_axis": "a", "direction_is_clear_of_the_k_point_error": true, "orbital_moments_μB": {"spins along b": {"Nb": -0.006, "Fe": 0.059}, "spins along c": {"Nb": 0.002, "Fe": 0.057}}}, "structure": {"cell": {"a": 5.21}, "sites": [["Nb", "6f", 0.2396, 0, 0.5], ["Fe", "1a", 0, 0, 0], ["Sn", "1b", 0.5, 0.5, 0.5]], "relaxed_in": "r²SCAN", "starting_structure": "a calculated one from the Alexandria database"}, "ground_state": {"method": "r²SCAN", "program": "dft", "energy_above_hull_meV_per_atom": 50, "magnetic_order": "antiferromagnetic"}, "notes_on_the_results": {"notes": ["In the calculated order, spins are opposed in 2/3 of the Fe–Fe pairs at 5.21 Å and in 2/3 at 7.37 Å. The real crystal's pattern can be another.", "Spin–orbit coupling is added to the collinear state by second variation. In r²SCAN the spin moments within atomic spheres are Fe ±2.77 μB.", "The easiest direction is b. Spins along c cost 0.101 meV per magnetic atom more, and along a, the hardest, 0.288. The barrier between the first two is K = 0.114 MJ/m³, to within about 0.039 from the k-points and how they are summed. The order has less symmetry than the crystal, and this is for the domain whose spins are reversed by the shortest step along b and kept by that along a.", "In meV per magnetic atom, the energy along c less that along b is made of +0.0293 from spin–orbit coupling in second variation with smearing, +0.0691 from removing the smearing and +0.0023 from the dipolar fields between the atoms (without a sample's shape). Half the change in each element's spin–orbit energy is Nb +0.0377, Fe −0.0330, Sn +0.0291. That splits what two elements cause together equally between them, and would add up to the first part if second order were exact. The shares leave out what removing the smearing adds, so they are at best a rough guide to which element causes the anisotropy.", "Orbital moments are means over a site's atoms, projected on orthogonalised (Löwdin) atomic orbitals, in second variation, and positive where parallel to the atom's spin.", "The dipolar part is summed over the spin density of the run without spin–orbit coupling. It leaves out each atom's field on itself, taking an atom to be all the points that lie nearest to it. With touching spheres as the atoms, it would be +0.003 meV per magnetic atom, in place of +0.002.", "In its projected form, r²SCAN sees the spin density only along the direction that is being tested, so a tilt of the spins away from that direction has no exchange field.", "The finest k-mesh has 1,024 points. The directions' energies are summed on it by tetrahedra, which have no smearing but converge more slowly with the k-mesh. The density, the spin and orbital moments and the elements' shares have a Gaussian smearing of 0.1 eV. The PAW data and the cutoff, of 561 eV, are the defaults of the DFT code."]}, "run_times": {"this_property": ["r²SCAN single point (16 atoms, 128 k-points, spin-polarised): 36 s on 8 vCPUs (Intel Xeon).", "NumPy and SciPy, dipolar sum over the spin density: 9 s on 8 vCPUs (Intel Xeon).", "r²SCAN single point with force-theorem magnetic anisotropy, continued from the converged state (16 atoms, 128 k-points, 1,024-point k-mesh for the non-self-consistent bands, spin-polarised): 6.5 min on 8 vCPUs (Intel Xeon).", "Together these used 58 vCPU-minutes."]}}